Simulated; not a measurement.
{"formula": "K2CrO4", "space_group": "Pnma", "property": "the optical frequencies, with the atoms that move in each", "method": {"name": "lattice dynamics at Γ, starting from the crystal as relaxed in PBE+U (U = 2.8 eV on Cr)", "program": "our DFT code", "run_in": "PBE+U", "as_run": ["Our DFT code calculated the vibrations at Γ by perturbation theory in PBE+U, for the relaxed crystal."], "in_general": "The harmonic frequencies at the zone centre of the primitive cell are calculated in the ground state's own method and magnetic order, for a metal or an insulator. They leave out the longitudinal shift, anharmonicity and the rest of the zone, so they can't show that a crystal is stable. Against 15 or more crystals' measurements, r²SCAN's and HSE06's highest frequency was typically 2 or 3% off, more if soft. Our DFT code gives the force constants, or VASP the forces on displaced atoms, from which our own scripts take them. The scripts impose the crystal's symmetry and the acoustic sum rule, and find the modes."}, "notes": ["Our DFT code calculated the vibrations at Γ by perturbation theory in PBE+U, for the relaxed crystal."], "caution": "Some of these results are doubtful; see the notes after them.", "structure": {"cell": {"a": 7.77, "b": 6.072, "c": 10.561}, "sites": [["K", "4c", -0.0029, 0.25, 0.2007], ["K", "4c", 0.3312, 0.25, 0.9262], ["Cr", "4c", 0.2768, 0.25, 0.5848], ["O", "4c", 0.1819, 0.25, 0.4435], ["O", "4c", 0.4874, 0.25, 0.5677], ["O", "8d", 0.2163, 0.027, 0.6636]], "relaxed_in": "PBE+U (U = 2.8 eV on Cr)", "starting_structure": "a measured one from the Crystallography Open Database"}, "values": {"lowest_optical_vibration_at_Γ_in_cm⁻¹": -30, "highest_vibration_at_Γ_without_the_longitudinal_shift_in_cm⁻¹": 930}, "notes_on_the_results": {"notes": ["Optical vibrations at Γ in cm⁻¹, each with the element that has the largest share of its kinetic energy: 30i (96% O), 30i (57% O), 12 (96% O), 29 (66% O), 35 (72% O), 48 (58% O), 53 (43% K), 54 (71% O), 61 (50% O), 65 (81% K), 67 (61% O), 73 (91% K), 74 (51% K), 78 (93% K), 78 (54% K), 80 (62% K), 80 (36% O), 83 (48% K), 85 (49% K), 88 (53% K), 90 (44% O), 91 (49% O), 92 (58% K), 92 (61% O), 97 (71% O), 101 (44% K), 104 (68% O), 109 (69% O), 110 (57% O), 116 (74% K), 117 (63% K), 124 (68% K), 126 (88% K), 127 (55% K), 127 (61% K), 129 (49% O), 129 (90% K), 131 (68% K), 135 (55% K), 137 (58% K), 139 (71% K), 141 (61% K), 149 (68% K), 155 (98% K), 163 (95% K), 335 (100% O), 337 (100% O), 341 (100% O), 341 (100% O), 341 (100% O), 346 (100% O), 347 (100% O), 349 (99% O), 379 (76% O), 381 (76% O), 384 (78% O), 384 (78% O), 385 (78% O), 386 (76% O), 387 (78% O), 392 (78% O), 393 (79% O), 394 (80% O), 395 (77% O), 400 (78% O), 865 (78% O), 866 (87% O), 868 (94% O), 870 (93% O), 880 (87% O), 883 (66% O), 884 (78% O), 884 (66% O), 886 (66% O), 888 (66% O), 893 (73% O), 903 (72% O), 917 (67% O), 919 (69% O), 930 (68% O), 930 (67% O). In a polar crystal these are the transverse frequencies.", "An imaginary frequency means that in PBE+U the crystal would distort along that vibration. Moving the atoms along the vibration at 30i cm⁻¹ would lower the space group to P2_12_12_1.", "By site, the lowest vibration's kinetic energy is 55% O3 and 40% O1.", "With an imaginary vibration, no element's frequency in step with its copies is given, nor the root mean square of all."], "on_the_method": {"caveats": ["An imaginary frequency means that in PBE+U the crystal would distort along that vibration."]}}, "run_times": {"this_calculation": ["Our DFT code, PBE+U DFPT Γ-point phonons with their ground state (28 atoms, 36 k-points): 7.8 min on 16 vCPUs (AMD EPYC)."]}}